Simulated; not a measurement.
{"formula": "La2Au3", "space_group": "R-3m", "property": "relaxed structure and formation energy", "method": {"name": "r²SCAN", "program": "our DFT code", "known_error": "On alloys and other crystals with few anions or none in our tests, it missed measured formation enthalpies by 0.05 eV per atom and volumes by 1.5% on average. Its competing phases and elements may have used any of our builds. Put on one zero, their energies agreed within 0.13 meV per atom in nine of ten, but about one magnetic run in fifty ended in another state."}, "notes": ["A learned potential took the relaxation's first steps, and DFT finished it. No distortion of lower symmetry was looked for, except any that an order of spins or orbitals brings, so the crystal may be unstable against one.", "The values with spin–orbit coupling rest on a further run, with no atom moved. All the others leave it out. In our tests on six compounds, our DFT code and VASP differed by 0.01 eV per atom on average in the coupling's effect on the formation energy.", "The hull is built from a list of measured and predicted phases of these elements, in the same method. Most of those were relaxed by a learned potential and then loosely by DFT, which in a few left the potential's cell as it was.", "In our tests the cohesive energies of 22 transition metals missed by 0.4 eV per atom on average, and a compound carries its elements' errors in proportion.", "The states at the Fermi level are averaged over about 0.1 eV.", "A label such as Au1 counts that element's sites, in the structure's order.", "The formation energy is relative to double hcp La and fcc Au."], "structure": {"cell": {"a": 4.72, "c": 20.832}, "sites": [["La", "6c", 0, 0, 0.4137], ["Au", "3a", 0, 0, 0], ["Au", "6c", 0, 0, 0.1667]], "relaxed_in": "r²SCAN", "before_relaxation": {"source": "a calculated one from the Alexandria database", "space_group": "R-3m", "cell": {"a": 4.762, "c": 20.692}, "sites": [["La", "6c", 0, 0, 0.4135], ["Au", "3a", 0, 0, 0], ["Au", "6c", 0, 0, 0.1659]]}}, "values": {"formation_energy_eV_per_atom": -0.839, "energy_above_hull_meV_per_atom": 59, "cohesive_energy_eV_per_atom": 4.46, "band_gap_eV": 0.0, "states_at_fermi_level_per_eV_per_atom": 0.85, "unenhanced_sommerfeld_coefficient_mJ_per_K2_per_mol_of_atoms": 2.0, "density_g_per_cm3": 10.77, "volume_Å3_per_atom": 26.8, "magnetic_order": "none", "formation_energy_with_spin_orbit_eV_per_atom": -0.859, "band_gap_with_spin_orbit_eV": 0.0, "states_at_fermi_level_with_spin_orbit_per_eV_per_atom": 0.87, "dimensions_of_bonding": 3, "is_polar": false, "nearest_neighbours_Å": {"Au–Au": 2.73, "La–Au": 3.2}, "neighbours": {"La": "9 Au (3 at 3.20, 3 at 3.26 and 3 at 3.27 Å) and 1 La at 3.60 Å", "Au1": "6 La at 3.20 Å and 2 Au at 3.47 Å", "Au2": "4 Au (3 at 2.73 and 1 at 3.47 Å) and 6 La (3 at 3.26 and 3 at 3.27 Å)"}, "lowest_mixture_of_other_formulas": [{"formula": "La3Au4", "space_group": "R-3", "share_of_atoms": 0.7, "formation_energy_eV_per_atom": -0.904, "structure_is_by_analogy": true}, {"formula": "LaAu2", "space_group": "Imma", "share_of_atoms": 0.3, "formation_energy_eV_per_atom": -0.883, "structure_is_from": "the Materials Project"}], "energy_above_that_mixture_meV_per_atom": 59}, "notes_on_the_results": {"notes": ["Another structure of this formula, one from Alexandria in space group Cmcm, lies 46 meV per atom below the crystal. That structure has a formation energy of −0.885 eV per atom and 26.1 Å³ per atom, and is listed with 10 atoms in its primitive cell. On its own mesh of k-points, that structure's gap is zero in r²SCAN.", "No lower state came from starting with parallel or opposed spins."]}, "run_times": {"relaxation_and_ground_state": ["The learned potential PET-MAD, first guess at the structure, which DFT may not use (5 atoms): 13 s on 4 vCPUs (AMD EPYC).", "Our DFT code, r²SCAN single point, 12 runs: from 11 s (5 atoms, 256 k-points, light settings) to 37 s (10 atoms, 128 k-points, spin-polarised, light settings) on 4 vCPUs (Intel Xeon), summing to 4.8 min.", "Our DFT code, r²SCAN single point, 4 runs (10 atoms, 128 k-points, spin-polarised, light settings): 11 to 24 s each on 16 vCPUs (Intel Xeon), summing to 68 s.", "Our DFT code, r²SCAN relaxation (5 atoms, 320 k-points, 6 steps): 24 s on 4 vCPUs (Intel Xeon).", "Our DFT code, r²SCAN single point with band energies (5 atoms, 338 k-points, bands at 168 k-points): 25 s on 4 vCPUs (Intel Xeon).", "Our DFT code, r²SCAN single point with density of states (5 atoms, 196 k-points, 1,568-point k-mesh for the density of states): 18 s on 4 vCPUs (Intel Xeon).", "Our DFT code, r²SCAN+SOC single point with density of states (5 atoms, 196 k-points, 1,568-point k-mesh for the density of states): 20 s on 16 vCPUs (Intel Xeon).", "Together these used 48 vCPU-minutes."]}}